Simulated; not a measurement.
{"formula": "RbSm2CuS4", "space_group": "Cmcm", "property": "electronic permittivity and Born charges", "method": {"name": "HSE06 perturbation theory, with the ions held, on the structure from r²SCAN", "program": "our DFT code", "known_error": "In our tests of HSE06 on 19 crystals without moments, the electronic permittivity was typically 2% from the measured one, and at worst 35% too low, but no tested crystal had 4f in the core."}, "notes": ["The indices and the reflectance, at normal incidence, hold well below the gap and above the vibrations, and the polarisability is by Clausius and Mossotti's relation. A single permittivity is a mean over directions, and the single index and the reflectance follow from the mean electronic permittivity. The principal indices are listed lowest first, and the birefringence is their spread.", "Tensors have x along a and y in the plane of a and b, and a Born tensor is that of the atom at its site's listed position, with a row for each direction of the field. An element's sites are numbered in the structure's order.", "The structure's stability wasn't tested in HSE06.", "The remaining notes are on the crystal's structure and ground state.", "Sm is calculated as trivalent, with its 4f electrons held in the core, so their moment and levels are left out. Its PAW file is pslibrary's, regenerated with an added f projector that was set by agreement with VASP.", "Sm's empty 4f level may really lie below the conduction band, and narrow the gap.", "r²SCAN puts Cu's and Ag's filled d levels too high, so such a compound's gap is typically 0.6 to 1.1 eV too narrow, and can close."], "caution": "Some of these results are doubtful; see the notes after them.", "structure": {"cell": {"a": 4.04, "b": 13.947, "c": 13.92}, "sites": [["Rb", "4c", 0, 0.1059, 0.25], ["Sm", "8f", 0, 0.3654, 0.0615], ["Cu", "4c", 0, 0.8346, 0.25], ["S", "4a", 0, 0, 0], ["S", "4c", 0, 0.4236, 0.25], ["S", "8f", 0, 0.2605, 0.6118]], "relaxed_in": "r²SCAN", "starting_structure": "a measured one from the Crystallography Open Database"}, "values": {"electronic_permittivity": 5.45, "refractive_index": 2.33, "principal_refractive_indices": [2.223, 2.369, 2.407], "birefringence": 0.184, "reflectance_below_the_gap": 0.16, "electronic_polarisability_Å3_per_formula_unit": 28.0, "electronic_permittivity_tensor": [[5.61, 0, 0], [0, 4.94, 0], [0, 0, 5.79]], "born_charges_e": [{"site": "Rb", "mean": 1.28, "tensor": [[1.11, 0, 0], [0, 1.55, 0], [0, 0, 1.18]]}, {"site": "Sm", "mean": 4.02, "tensor": [[4.29, 0, 0], [0, 3.51, 0.01], [0, 0.32, 4.27]]}, {"site": "Cu", "mean": 0.46, "tensor": [[0.63, 0, 0], [0, 0.42, 0], [0, 0, 0.33]]}, {"site": "S1", "mean": -2.79, "tensor": [[-3.54, 0, 0], [0, -3.13, 0.91], [0, 0.84, -1.7]]}, {"site": "S2", "mean": -2.24, "tensor": [[-1.75, 0, 0], [0, -1.44, 0], [0, 0, -3.54]]}, {"site": "S3", "mean": -2.37, "tensor": [[-2.51, 0, 0], [0, -2.21, 0.36], [0, 0.55, -2.4]]}]}, "ground_state": {"method": "r²SCAN", "program": "our DFT code", "energy_above_hull_meV_per_atom": 0, "magnetic_order_without_4f_moments": "none"}, "notes_on_the_results": {"notes": ["The field's k-mesh was a little too coarse. So HSE06's response is corrected by two thirds of the change that r²SCAN shows from that mesh to a converged one, since HSE06's electronic permittivity changed by about that share in our tests. Uncorrected, the mean electronic permittivity is 5.37.", "Where the gap without exact exchange is narrow or closed, as it is here, HSE06's electronic permittivity can be far off."]}, "run_times": {"this_property": ["Our DFT code, HSE06 single point (16 atoms, 24 k-points): 2.2 min on 16 vCPUs (AMD EPYC).", "Our DFT code, HSE06 DFPT permittivity and Born charges with their ground state (16 atoms, 24 k-points): 23 min on 32 vCPUs (AMD EPYC).", "Our DFT code, r²SCAN DFPT permittivity and Born charges with their ground state, 2 runs (16 atoms): 1.7 min (24 k-points) and 5.2 min (80 k-points, 320-point k-mesh for the field's response in a reduced basis) on 16 vCPUs (AMD EPYC).", "Together these used 15 vCPU-hours."]}}